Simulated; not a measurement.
{"formula": "NaBH4", "space_group": "P4_2/nmc", "property": "the elastic constants, and the bulk, shear and Young's moduli", "method": {"name": "small strains, starting from the crystal as relaxed in BEEF-vdW", "program": "VASP 6.6.1", "run_in": "BEEF-vdW", "as_run": ["VASP strained the relaxed crystal, in BEEF-vdW."], "by_quantity": ["elastic constant C₁₁, elastic constant C₁₂, elastic constant C₁₃, elastic constant C₃₃, elastic constant C₄₄, elastic constant C₆₆: BEEF-vdW; in the model cell's axes, which needn't be the real crystal's"], "in_general": "The cell is strained slightly along each independent direction, its atoms are relaxed, and the elastic constants are read from the stresses, in the ground state's own method and magnetic order. The moduli are Hill's means for a dense polycrystal at 0 K. They say how a perfect crystal gives at first, and nothing of when it yields or breaks. Our DFT code, VASP or ABINIT gives the forces and stresses, and our own scripts fit the constants to them. Outside our DFT code they also relax the atoms, and they correct VASP's stress for its cutoff.", "caveats": ["At room temperature it is cubic, with its BH₄ ions oriented at random. This is the ordered tetragonal form that it takes when cold."]}, "notes": ["VASP strained the relaxed crystal, in BEEF-vdW."], "values": {"bulk_modulus_in_GPa": 19, "shear_modulus_in_GPa": 10, "Young's_modulus_in_GPa": 25}, "structure": {"origin_choice": 2, "cell": {"a": 4.388, "c": 5.884}, "sites": [["Na", "2a", 0.75, 0.25, 0.75], ["B", "2b", 0.75, 0.25, 0.25], ["H", "8g", 0.25, 0.5221, 0.6311]], "relaxed_in": "BEEF-vdW", "starting_structure": "a calculated one from the Materials Project"}, "notes_on_the_results": {"notes": ["Elastic constants in GPa (atoms relaxed under strains of about 1%, x along a and y in the plane of a and b): C₁₁ = 36.4, C₁₂ = 5.2, C₁₃ = 12.1, C₃₃ = 42.5, C₄₄ = 9.5, C₆₆ = 5.0.", "A polycrystal, by Hill's mean: bulk modulus 19.1 GPa, shear modulus 9.8 GPa, Young's modulus 25.1 GPa, Poisson's ratio 0.28."]}, "run_times": {"this_calculation": ["The learned potential PET-OMat, finite-difference Hessian to precondition DFT's relaxation, 5 runs (12 atoms): 9 to 10 s each on 4 vCPUs (AMD EPYC), summing to 48 s.", "VASP, BEEF-vdW relaxation in a fixed cell for the elastic constants, 5 runs (12 atoms, 150 k-points): from 15 s (1 step) to 1.9 min (5 steps) on 16 vCPUs, summing to 5.5 min.", "Together these used 90 vCPU-minutes."]}}